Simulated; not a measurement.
{"formula": "Ba6RhAu3", "space_group": "P2_1/c", "property": "plasma frequency and Fermi velocity", "method": {"name": "r²SCAN", "program": "The DFT code and BoltzTraP2 26.3.1", "known_error": "In our tests on 28 metals, its plasma frequencies missed the measured ones by 13% in the median and were mostly too high, most of all in the magnets Fe and FeSn, at 1.7 and 2.6 times the measured."}, "notes": ["BoltzTraP2 interpolated the bands from 1504 irreducible k-points. The sums over the Fermi surface are at 300 K, without spin–orbit coupling. The plasma frequency is Drude's, unscreened. All electrons are taken to have one mean free path λ, which isn't calculated. Correlations that make electrons heavier are left out."], "values": {"plasma_frequency_eV": 1.49, "rms_fermi_velocity_1e5_m_per_s": 2.31, "resistivity_times_mean_free_path_1e-16_ohm_m2": 54.9, "lowest_plasma_frequency_eV": 1.2, "highest_plasma_frequency_eV": 1.79, "resistivity_times_mean_free_path_along_best_axis_1e-16_ohm_m2": 39.9, "resistivity_times_mean_free_path_along_worst_axis_1e-16_ohm_m2": 82.7}, "structure": {"cell": {"a": 7.927, "b": 8.614, "c": 13.699, "beta": 121.97}, "sites": [["Ba", "4e", 0.0893, 0.0559, 0.2412], ["Ba", "4e", 0.2473, 0.6941, 0.0797], ["Ba", "4e", 0.3723, 0.1718, 0.0628], ["Rh", "2a", 0, 0, 0], ["Au", "2d", 0.5, 0, 0.5], ["Au", "4e", 0.3133, 0.1056, 0.7678]], "relaxed_in": "r²SCAN", "starting_structure": "a calculated one from the Alexandria database"}, "ground_state": {"method": "r²SCAN", "program": "dft", "energy_above_hull_meV_per_atom": 18, "magnetic_order": "none"}, "notes_on_the_results": {"notes": ["The plasma frequency is 1.79 eV along b, 1.42 at 10° from c and 1.20 at 10° from the normal to the bc plane, with a root mean square of 1.49. On their own k-mesh, these sums have 0.63 states per eV and atom at the Fermi level.", "The resistivity times λ is 39.9 × 10⁻¹⁶ Ω m² along b, 57.2 at 12° from c and 82.7 at 12° from the normal to the bc plane, with a harmonic mean of 54.9."]}, "run_times": {"this_property": ["r²SCAN single point with band energies, 11 runs (20 atoms, 60 k-points): from 31 s (bands at 33 k-points) to 2.0 min (bands at 320 k-points) on 16 vCPUs, summing to 15 min.", "BoltzTraP2, band interpolation and Boltzmann transport, 5 runs (20 atoms): from 2 s (11 bands, 33 irreducible k-points) to 10 s (12 bands, 1,504 irreducible k-points) on 4 vCPUs (Intel Xeon), summing to 20 s.", "Together these used 4.0 vCPU-hours."]}}